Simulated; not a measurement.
{"formula": "C13H14AgClN2O4S2", "space_group": "P-1", "property": "electric field gradients and quadrupole couplings", "method": {"name": "r²SCAN+rVV10", "program": "dft", "known_error": "In our tests on 74 crystals, 83 quadrupole couplings of various elements lay typically 10% from the measured ones, and within 25% four times in five, though small ones can be far off."}, "notes": ["The gradients are for atoms at rest. Vzz is the tensor's principal value of largest size. A coupling is the size of eQVzz/h, for the isotope's tabulated quadrupole moment Q (Stone, IAEA, INDC(NDS)-0833, 2021). A site's number counts its element's sites in the structure's order.", "Our tests had no ²H, and no ¹⁴N in a molecule. Where water or a CH₃, NH₃ or NH₄ group turns, a measured coupling is an average, and can be far smaller.", "The remaining notes are on the crystal's structure and ground state.", "r²SCAN+rVV10 puts Cu's and Ag's filled d levels too high, so such a compound's gap is typically 0.6 to 1.1 eV too narrow, and can close."], "caution": "Some of these results are doubtful; see the notes after them.", "values": {"sites": {"Ag": {"Vzz_1e21_V_per_m2": -19.9, "asymmetry": 0.13}, "C1": {"Vzz_1e21_V_per_m2": 3.09, "asymmetry": 0.99}, "C2": {"Vzz_1e21_V_per_m2": -2.02, "asymmetry": 0.79}, "C3": {"Vzz_1e21_V_per_m2": -1.04, "asymmetry": 0.92}, "C4": {"Vzz_1e21_V_per_m2": 2.88, "asymmetry": 0.44}, "C5": {"Vzz_1e21_V_per_m2": 2.8, "asymmetry": 0.09}, "C6": {"Vzz_1e21_V_per_m2": 2.5, "asymmetry": 0.4}, "C7": {"Vzz_1e21_V_per_m2": 2.87, "asymmetry": 0.36}, "C8": {"Vzz_1e21_V_per_m2": 3.94, "asymmetry": 0.09}, "C9": {"Vzz_1e21_V_per_m2": -1.97, "asymmetry": 0.78}, "C10": {"Vzz_1e21_V_per_m2": 2.91, "asymmetry": 0.94}, "C11": {"Vzz_1e21_V_per_m2": 2.43, "asymmetry": 0.34}, "C12": {"Vzz_1e21_V_per_m2": 3.97, "asymmetry": 0.03}, "C13": {"Vzz_1e21_V_per_m2": 2.6, "asymmetry": 0.09}, "O1": {"Vzz_1e21_V_per_m2": 19.9, "asymmetry": 0.04, "isotope": "17O", "quadrupole_coupling_size_MHz": 12.3, "highest_NQR_line_MHz": 3.7}, "O2": {"Vzz_1e21_V_per_m2": 19.4, "asymmetry": 0.0, "isotope": "17O", "quadrupole_coupling_size_MHz": 12.0, "highest_NQR_line_MHz": 3.6}, "O3": {"Vzz_1e21_V_per_m2": 19.6, "asymmetry": 0.01, "isotope": "17O", "quadrupole_coupling_size_MHz": 12.2, "highest_NQR_line_MHz": 3.65}, "O4": {"Vzz_1e21_V_per_m2": 19.6, "asymmetry": 0.02, "isotope": "17O", "quadrupole_coupling_size_MHz": 12.1, "highest_NQR_line_MHz": 3.64}, "N1": {"Vzz_1e21_V_per_m2": -5.38, "asymmetry": 0.27, "isotope": "14N", "quadrupole_coupling_size_MHz": 2.66, "highest_NQR_line_MHz": 2.17}, "N2": {"Vzz_1e21_V_per_m2": -5.73, "asymmetry": 0.2, "isotope": "14N", "quadrupole_coupling_size_MHz": 2.83, "highest_NQR_line_MHz": 2.27}, "H1": {"Vzz_1e21_V_per_m2": 2.69, "asymmetry": 0.05, "isotope": "2H", "quadrupole_coupling_size_MHz": 0.186, "highest_NQR_line_MHz": 0.142}, "H2": {"Vzz_1e21_V_per_m2": 2.74, "asymmetry": 0.06, "isotope": "2H", "quadrupole_coupling_size_MHz": 0.189, "highest_NQR_line_MHz": 0.145}, "H3": {"Vzz_1e21_V_per_m2": 2.69, "asymmetry": 0.05, "isotope": "2H", "quadrupole_coupling_size_MHz": 0.186, "highest_NQR_line_MHz": 0.142}, "H4": {"Vzz_1e21_V_per_m2": 2.73, "asymmetry": 0.03, "isotope": "2H", "quadrupole_coupling_size_MHz": 0.189, "highest_NQR_line_MHz": 0.143}, "H5": {"Vzz_1e21_V_per_m2": 2.73, "asymmetry": 0.04, "isotope": "2H", "quadrupole_coupling_size_MHz": 0.189, "highest_NQR_line_MHz": 0.143}, "H6": {"Vzz_1e21_V_per_m2": 2.84, "asymmetry": 0.07, "isotope": "2H", "quadrupole_coupling_size_MHz": 0.196, "highest_NQR_line_MHz": 0.151}, "H7": {"Vzz_1e21_V_per_m2": 2.82, "asymmetry": 0.08, "isotope": "2H", "quadrupole_coupling_size_MHz": 0.195, "highest_NQR_line_MHz": 0.15}, "H8": {"Vzz_1e21_V_per_m2": 2.66, "asymmetry": 0.04, "isotope": "2H", "quadrupole_coupling_size_MHz": 0.184, "highest_NQR_line_MHz": 0.14}, "H9": {"Vzz_1e21_V_per_m2": 2.75, "asymmetry": 0.08, "isotope": "2H", "quadrupole_coupling_size_MHz": 0.19, "highest_NQR_line_MHz": 0.147}, "H10": {"Vzz_1e21_V_per_m2": 2.72, "asymmetry": 0.03, "isotope": "2H", "quadrupole_coupling_size_MHz": 0.188, "highest_NQR_line_MHz": 0.143}, "H11": {"Vzz_1e21_V_per_m2": 2.9, "asymmetry": 0.04, "isotope": "2H", "quadrupole_coupling_size_MHz": 0.2, "highest_NQR_line_MHz": 0.152}, "H12": {"Vzz_1e21_V_per_m2": 2.86, "asymmetry": 0.04, "isotope": "2H", "quadrupole_coupling_size_MHz": 0.198, "highest_NQR_line_MHz": 0.151}, "H13": {"Vzz_1e21_V_per_m2": 2.82, "asymmetry": 0.09, "isotope": "2H", "quadrupole_coupling_size_MHz": 0.195, "highest_NQR_line_MHz": 0.151}, "H14": {"Vzz_1e21_V_per_m2": 2.93, "asymmetry": 0.06, "isotope": "2H", "quadrupole_coupling_size_MHz": 0.203, "highest_NQR_line_MHz": 0.155}, "S1": {"Vzz_1e21_V_per_m2": -22.0, "asymmetry": 0.78, "isotope": "33S", "quadrupole_coupling_size_MHz": 36.9, "highest_NQR_line_MHz": 20.2}, "S2": {"Vzz_1e21_V_per_m2": -20.3, "asymmetry": 0.86, "isotope": "33S", "quadrupole_coupling_size_MHz": 34.0, "highest_NQR_line_MHz": 19.0}, "Cl": {"Vzz_1e21_V_per_m2": 0.61, "asymmetry": 0.86, "Vzz_axis": "towards a neighbouring O", "isotope": "35Cl", "quadrupole_coupling_size_MHz": 1.21, "highest_NQR_line_MHz": 0.675}}}, "structure": {"cell": {"a": 7.891, "b": 8.924, "c": 11.272, "alpha": 78.46, "beta": 85.66, "gamma": 83.55}, "sites": [["Ag", "2i", 0.1012, 0.4062, 0.1793], ["C", "2i", 0.1151, 0.6666, 0.5799], ["C", "2i", 0.1258, 0.405, 0.6573], ["C", "2i", 0.1474, 0.9645, 0.8565], ["C", "2i", 0.1698, 0.0908, 0.7457], ["C", "2i", 0.2345, 0.6448, 0.487], ["C", "2i", 0.2419, 0.3729, 0.5638], ["C", "2i", 0.244, 0.8146, 0.8324], ["C", "2i", 0.2962, 0.4948, 0.4786], ["C", "2i", 0.3044, 0.4979, 0.9339], ["C", "2i", 0.3621, 0.2405, 0.0178], ["C", "2i", 0.4181, 0.4849, 0.8345], ["C", "2i", 0.4955, 0.6577, 0.1705], ["C", "2i", 0.4743, 0.2172, 0.9214], ["O", "2i", 0.1417, 0.1104, 0.28], ["O", "2i", 0.2554, 0.0181, 0.4729], ["O", "2i", 0.3841, 0.2128, 0.3312], ["O", "2i", 0.4068, 0.9579, 0.2956], ["N", "2i", 0.0617, 0.5499, 0.6642], ["N", "2i", 0.2803, 0.3785, 0.0255], ["H", "2i", 0.0116, 0.9498, 0.8756], ["H", "2i", 0.0579, 0.7806, 0.5879], ["H", "2i", 0.1227, 0.06, 0.6662], ["H", "2i", 0.1953, 0.9951, 0.9362], ["H", "2i", 0.2142, 0.7925, 0.7449], ["H", "2i", 0.2755, 0.7434, 0.4234], ["H", "2i", 0.2872, 0.2562, 0.5561], ["H", "2i", 0.3042, 0.1102, 0.7284], ["H", "2i", 0.3352, 0.1479, 0.0929], ["H", "2i", 0.3818, 0.8173, 0.8329], ["H", "2i", 0.3863, 0.4703, 0.406], ["H", "2i", 0.4054, 0.6734, 0.2455], ["H", "2i", 0.4378, 0.5842, 0.764], ["H", "2i", 0.4618, 0.8956, 0.0825], ["S", "2i", 0.0491, 0.2662, 0.7746], ["S", "2i", 0.1746, 0.6639, 0.9531], ["Cl", "2i", 0.2982, 0.0742, 0.3464]], "relaxed_in": "r²SCAN+rVV10", "starting_structure": "a measured one from the Crystallography Open Database"}, "ground_state": {"method": "r²SCAN+rVV10", "program": "dft", "energy_above_hull_meV_per_atom": 455, "magnetic_order": "none"}, "notes_on_the_results": {"notes": ["By Löwdin's projections, Cl's p orbital along the axis of Vzz holds 1.01 electrons, and the two across it 1.01 each on average. These counts move charge from anions to cations, so they compare only between sites with like neighbours, and to about 0.03 electron. In our tests an imbalance of under 0.2 electron followed the gradient poorly.", "Where the asymmetry is near 1, Vzz's sign and axis say little.", "The remaining notes are on the crystal's structure and ground state.", "Its volume ends 6% smaller than in the measured structure from which it began. The calculation leaves out thermal and zero-point expansion."]}, "run_times": {"this_property": ["r²SCAN+rVV10 single point with electric field gradients (74 atoms, 60 k-points): 39 s on 16 vCPUs (AMD EPYC).", "r²SCAN+rVV10 single point (74 atoms, 60 k-points): 63 s on 16 vCPUs (AMD EPYC).", "Together these used 27 vCPU-minutes."]}}